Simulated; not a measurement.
{"formula": "Mg2PdPt9", "space_group": "P4/mmm", "property": "Bader charges", "method": {"name": "r²SCAN, with Bader's analysis of the density", "program": "our DFT code", "known_error": "In our tests on over 100 crystals, our DFT code's and VASP's mean charges of an element differed by 0.01 e in the median, and by about 0.3 e at most, in perchlorates, where our DFT code's match a calculation with all the electrons."}, "notes": ["Sites are numbered by element in the order of the structure's list, and are given only where an element's atoms differ by 0.05 e or more.", "A Bader charge is not an oxidation state: in a salt it's usually smaller, and in an alloy it also counts how the atoms share the space.", "Our own script averages the atoms' charges, and gives any maximum of the density on a bond between two like atoms of a non-metal or metalloid to those atoms.", "Electrons between the atoms, as in an electride, count as an atom's unless the density has a maximum there.", "The values leave out spin–orbit coupling."], "values": {"mean_charges_e": {"Mg": 1.66, "Pd": 0.18, "Pt": -0.39}, "charges_of_unlike_sites_e": {"Pt1": -0.12, "Pt2": -0.54, "Pt3": -0.52, "Pt4": -0.32}, "mean_basin_volumes_Å3": {"Mg": 4.9, "Pd": 13.6, "Pt": 17.6}}, "structure": {"cell": {"a": 3.924, "c": 11.803}, "sites": [["Mg", "2g", 0, 0, 0.3338], ["Pd", "1a", 0, 0, 0], ["Pt", "1c", 0.5, 0.5, 0], ["Pt", "2e", 0, 0.5, 0.5], ["Pt", "2h", 0.5, 0.5, 0.3343], ["Pt", "4i", 0, 0.5, 0.1682]], "relaxed_in": "r²SCAN", "starting_structure": "a calculated one from the Alexandria database"}, "ground_state": {"method": "r²SCAN", "program": "our DFT code", "energy_above_hull_meV_per_atom": 0, "magnetic_order": "none"}, "run_times": {"this_property": ["Our DFT code, r²SCAN single point with Bader charges (12 atoms, 486 k-points): 35 s on 4 vCPUs (AMD EPYC)."]}}